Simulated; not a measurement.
{"formula": "Mg6NiO8", "space_group": "Fm-3m", "property": "dielectric response", "method": {"name": "r²SCAN+U (U = 2.4 eV on Ni) perturbation theory, at 0 K", "program": "dft", "known_error": "In our tests against measurements, in r²SCAN without a U, electronic permittivities under 5, in transition metals' compounds, were typically 10% off (4 crystals), and static ones under 20 were 4% off (85, mostly measured at room temperature)."}, "notes": ["The indices and the reflectance, at normal incidence, hold well below the gap and above the vibrations, and the polarisability is by Clausius and Mossotti's relation.", "Tensors have x along a and y in the plane of a and b, and a Born tensor is that of the atom at its site's listed position, with a row for each direction of the field. An element's sites are numbered in the structure's order.", "The listed frequencies are harmonic, at Γ and transverse, with each degenerate set given once. Stability away from Γ wasn't calculated.", "The remaining notes are on the crystal's structure and ground state.", "In a compound of low-spin Fe, Co or Ni without moments, the gap in r²SCAN+U can be too wide as well as too narrow."], "values": {"static_permittivity": 8.43, "electronic_permittivity": 3.66, "ionic_permittivity": 4.77, "refractive_index": 1.91, "principal_refractive_indices": [1.914, 1.914, 1.914], "birefringence": 0.0, "reflectance_below_the_gap": 0.098, "electronic_polarisability_Å3_per_formula_unit": 16.2, "static_permittivity_tensor": [[8.43, 0, 0], [0, 8.43, 0], [0, 0, 8.43]], "electronic_permittivity_tensor": [[3.66, 0, 0], [0, 3.66, 0], [0, 0, 3.66]], "born_charges_e": [{"site": "Mg", "mean": 1.95, "tensor": [[2.03, 0, 0], [0, 1.91, 0.97], [0, 0.97, 1.91]]}, {"site": "Ni", "mean": 1.64}, {"site": "O1", "mean": -1.89}, {"site": "O2", "mean": -1.59, "tensor": [[-2.09, 0, 0], [0, -1.35, 0], [0, 0, -1.35]]}], "infrared_active_frequencies_cm-1": [279, 387, 435, 456, 563, 586], "permittivity_that_each_adds": [0.99, 0.33, 0.68, 2.39, 0.02, 0.37], "other_optical_frequencies_cm-1": [234, 297, 300, 389, 392, 478, 500, 572, 580, 592], "highest_polar_longitudinal_frequency_cm-1": 688}, "structure": {"cell": {"a": 8.328}, "sites": [["Mg", "24d", 0, 0.25, 0.25], ["Ni", "4a", 0, 0, 0], ["O", "8c", 0.25, 0.25, 0.25], ["O", "24e", 0.2275, 0, 0]], "relaxed_in": "r²SCAN+U (U = 2.4 eV on Ni)", "starting_structure": "a calculated one from the Alexandria database"}, "ground_state": {"method": "r²SCAN+U", "program": "dft", "energy_above_hull_meV_per_atom": 0, "magnetic_order": "none"}, "notes_on_the_results": {"notes": ["Of the 4.77 that the ions add to the mean permittivity, 2.39 comes from the vibration at 456 cm⁻¹ (kinetic energy 71% O and 28% Mg), 0.99 from that at 279 cm⁻¹ (39% Mg, 39% Ni and 23% O) and 0.68 from that at 435 cm⁻¹ (88% Mg and 11% O). The polar vibrations' mean frequency, weighted by what each adds and taken over inverse squares, is 391 cm⁻¹.", "The lowest optical vibration's kinetic energy is 95% Mg, and the highest one's 100% O.", "The structure's symmetry forbids piezoelectricity."]}, "run_times": {"this_property": ["r²SCAN+U DFPT Γ-point phonons, permittivity and Born charges with their ground state (15 atoms, 5×5×5 k-mesh, 6×6×6 k-mesh for the field's response in a reduced basis): 2.9 min on 16 vCPUs (AMD EPYC)."]}}